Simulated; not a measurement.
{"formula": "EuIrSi3", "space_group": "I4mm", "property": "surface energy and work function", "of": {"face": "(1 0 0)", "termination": "EuIrSi3, with EuIrSi3 at 2.11 Å beneath it as cut"}, "method": {"name": "r²SCAN on a slab", "program": "dft", "known_error": "In our r²SCAN tests on four faces of Fe and Ni, work functions were 0.25 to 1.0 eV too low, and Fe's mean surface energy matched measurement; other magnets' are untested."}, "notes": ["The slab was started in the crystal's magnetic order, and no other was tried at the face.", "The surface stress is rough: in our test on one face of a metal, it went from 0.8 to 1.9 N/m with the mesh and the thickness.", "The moments are sizes, for each element's outermost atoms, however deep those lie. Each is within a sphere whose radius is about 0.4 of its atom's shortest bond, so a change in that bond at the face changes the value by that alone.", "The cut breaks 19.2 Eu–Si (3.11 to 3.34 Å), 9.6 Eu–Ir (3.35 Å), 4.8 Ir–Si (2.37 Å) and 4.8 Si–Si (2.59 Å) bonds per nm², for the two new faces together.", "The slab is bare and stoichiometric. A learned potential (PET-OMat) chose its cut and starting positions, from which r²SCAN relaxed it. A reconstruction may have been missed, and no other thickness was tried.", "The values leave out spin–orbit coupling.", "The remaining notes are on the crystal's structure and ground state.", "r²SCAN puts Eu's filled 4f levels too high, which narrows the gap of a compound of divalent Eu or closes it, and its volume can be 5% too small. It also binds trivalent Eu too weakly, by about 0.6 eV for each Eu atom beyond its usual error, in our test against measurement.", "r²SCAN can choose the wrong magnetic order in a metal."], "structure": {"cell": {"a": 4.224, "c": 9.862}, "sites": [["Eu", "2a", 0, 0, 0], ["Ir", "2a", 0, 0, 0.3468], ["Si", "2a", 0, 0, 0.586], ["Si", "4b", 0, 0.5, 0.2379]], "relaxed_in": "r²SCAN", "starting_structure": "a calculated one from the Materials Project", "slab": {"atoms": 30, "thickness_A": 12.7, "surface_cell": {"a": 4.22, "b": 9.86, "gamma": 90.0}}}, "values": {"surface_energy_J_per_m2": 1.28, "work_function_eV": 4.02, "tensile_surface_stress_averaged_over_directions_N_per_m": 1.8, "outer_atoms_move_out_from_slab_middle_A": {"Eu": -0.04, "Ir": -0.08, "Si": -0.03}, "moment_within_spheres_of_topmost_atoms_μB": {"Eu": 6.78}, "their_moment_within_spheres_in_the_crystal_μB": {"Eu": 6.66}}, "ground_state": {"method": "r²SCAN", "program": "dft", "energy_above_hull_meV_per_atom": 0, "magnetic_order": "antiferromagnetic"}, "notes_on_the_results": {"notes": ["The remaining notes are on the crystal's structure and ground state.", "Spin–orbit coupling takes the ground state's density of states at the Fermi level from 0.45 to 0.57 per eV per atom."]}, "run_times": {"this_property": ["The learned potential PET-OMat, first guess at the structure, which DFT may not use (10 atoms): 9 s on 4 vCPUs (Intel Xeon).", "The learned potential PET-OMat, screening and relaxations of candidate slabs, 3 runs (at most 96 atoms): from 33 s (1 face) to 2.0 min (12 faces) on 16 vCPUs, summing to 3.5 min.", "r²SCAN relaxation in a fixed cell, 5 runs (spin-polarised, cell with vacuum): from 42 s (30 atoms, 36 k-points, 5 steps) to 3.3 min (30 atoms, 36 k-points, 6 steps) on 16 vCPUs, summing to 7.4 min.", "r²SCAN single point, 7 runs (spin-polarised): from 24 s (10 atoms, 1,183 k-points) to 4.0 min (30 atoms, 78 k-points, cell with vacuum) on 16 vCPUs, summing to 14 min.", "r²SCAN single point, 2 runs (10 atoms, spin-polarised): 1.9 min (1,248 k-points) and 3.2 min (1,326 k-points) on 4 vCPUs (Intel Xeon 6975P-C).", "Together these used 7.0 vCPU-hours.", "These runs were for 5 cuts of its faces together."]}}